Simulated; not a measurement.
{"material": "amorphous SiO₂/largely crystalline HfO₂ with an oxide layer of 75% Sm and 25% Zr", "family": "dipole layers between amorphous silica and largely crystalline hafnia", "design": {"dopant": "Zr", "codopant": "Sm", "share": 75}, "added_cations_1e14_per_cm2": {"Sm": 5.44, "Zr": 1.81}, "method": "Learned potentials made this structure. NEP89 quenched the two films, and PET-MAD relaxed them, and then, with every mass set to 25 u, melted the middle of the stack at 5000 K, held it at 3200 K for 4.5 ps, cooled it to 1400 K in 9 ps and then to 100 K, and relaxed it. r²SCAN in our DFT code at 500 eV (PAW, Γ point, dipole correction) then relaxed it for up to 12 steps, towards 0.12 eV/Å. Atoms tagged 0 stayed where the potentials put them, and those tagged 2 moved as one body. The undoped stacks' and crystalline oxides' values were calculated beforehand in our DFT code, with the same PAW files. A threshold shift is the vacuum step of a blank, which is the same stack with a layer of HfO₂, less this stack's. The learned potential is poor for open 4f shells, so it melted Y in place of Sm, and only the DFT relaxation tells the two apart. There Sm is trivalent, with its 4f electrons held in the core, so their levels are left out of the gap.", "check_against_measurements": "This method missed its check: for six elements, differences between mean shifts were 0.32 V off, where 0.25 was allowed and predicting no change gives 0.44. That supports a large change's direction, and not its size. The other quantities are unchecked. No measured shift was compared for Sm. No measured shift was compared for Zr.", "limits": "There is no silicon channel, gate metal or fixed charge, and the layer was put at the interface by hand. The potentials have no explicit long-range electrostatics. PET-MAD's energies favour large dipoles more than r²SCAN's do, so it probably exaggerates differences between layers. The slab's free faces can set its gap. The melt's height is fixed by an assumed volume for each oxide, which the added thickness mostly repeats.", "note": "This is one small glass. Its step scatters from glass to glass by 0.6 to 1.2 V, depending on the layer, so only the mean of many is a prediction. A state's shares are as our DFT code divides it among the atoms, and another division would give other shares.", "caution": "Some of these results are doubtful; see the notes after them.", "zero_of_the_shifts": "The blank only adds HfO₂ to HfO₂, which should shift nothing, yet its vacuum step lies 0.26 ± 0.05 V from that of the stack with no layer, for an unknown cause. So the zero of these shifts is unsure by about that much, and those from the blank were mostly more negative than the measured ones.", "threshold_shift_of_all_cells_V": {"mean": -0.406, "standard_error": 0.067, "cells": 128, "mean_from_the_stack_with_no_layer": -0.142}, "r2SCAN": {"vacuum_step_hafnia_less_silica_eV": -1.684, "slab_gap_eV": 3.8, "highest_filled_state_shares": {"Si": 0.04, "O": 0.96, "Hf": 0.0, "Sm": 0.0, "Zr": 0.0}, "lowest_empty_state_shares": {"Si": 0.0, "O": 0.4, "Hf": 0.59, "Sm": 0.0, "Zr": 0.01}, "threshold_shift_V": 0.279, "largest_force_left_eV_per_angstrom": 0.559, "dopants": {"Sm": {"effective_coordination_number": 5.29, "oxygen_bond_angstrom": 2.327, "share_of_its_oxygens_on_Si": 0.41, "share_of_its_oxygens_on_Hf": 0.5}, "Zr": {"effective_coordination_number": 4.25, "oxygen_bond_angstrom": 2.034, "share_of_its_oxygens_on_Si": 0.6, "share_of_its_oxygens_on_Hf": 0.3}}, "Si_O_Si_bridges": 41, "oxygens_on_one_Si": 13, "O_O_bonds": 0}, "structure_from_the_learned_potentials": {"cell_angstrom": [10.5, 10.5, 29.0], "elements": "Si O Si O O Si Si O Si O O O O Si O Si O O O O Si O Si O O Si Si Si O O O O Si O O Si O O O Si O O O Si O Si O O O O O O O Si Si O O O O O O O Si Si Si O Si O O Si O O O Hf O O O Hf Hf O Hf O O O O O O O O O O Hf O O O Hf O O O Hf O O O O O Hf O O O Hf O Hf O Hf Hf O Hf O O O O O Hf Hf O Hf Hf O O O Hf O Hf Hf O O Hf O O O Hf O Hf Hf O Sm O O Sm O O O O Sm Sm Zr O O O Sm O Sm Zr O O", "tags": "000011000110111111111010000111101010110101001101010011001110000000001100122111212212122122211111112122112221221221221211122211112212211221222111111111111111111111111", "positions_angstrom": [[4.75, 7.036, 8.524], [2.42, 5.132, 5.778], [0.911, 1.338, 6.043], [9.968, 1.146, 5.274], [8.305, 0.706, 11.989], [8.011, 6.34, 8.9], [4.015, 5.354, 6.156], [6.361, 6.863, 8.734], [9.177, 10.267, 5.707], [0.255, 10.293, 12.077], [6.428, 2.409, 11.359], [8.077, 5.046, 7.876], [9.57, 4.774, 12.263], [3.697, 0.568, 10.897], [8.05, 5.516, 10.34], [0.759, 10.42, 10.534], [2.495, 4.57, 10.536], [2.994, 6.78, 12.183], [4.639, 0.834, 9.542], [4.114, 7.345, 9.956], [1.531, 4.787, 9.259], [4.184, 5.686, 7.764], [4.095, 7.895, 11.488], [8.884, 2.545, 7.989], [4.571, 6.675, 5.368], [6.017, 2.934, 6.131], [1.333, 4.062, 6.372], [7.754, 1.715, 10.839], [1.104, 8.945, 9.82], [2.125, 0.776, 10.448], [3.699, 9.482, 11.374], [9.097, 10.41, 7.347], [9.535, 0.388, 13.022], [2.568, 8.235, 5.387], [4.016, 1.569, 12.16], [8.727, 3.839, 7.015], [9.687, 4.443, 14.879], [7.262, 1.046, 9.43], [7.56, 3.459, 5.926], [8.669, 4.723, 13.586], [10.188, 4.301, 6.378], [8.827, 2.9, 10.638], [1.618, 2.688, 5.537], [0.97, 7.788, 8.74], [1.686, 6.398, 8.926], [8.031, 9.652, 15.356], [4.386, 8.223, 7.464], [6.492, 9.526, 14.844], [6.209, 0.022, 7.382], [10.025, 0.614, 9.725], [0.701, 8.116, 7.205], [10.209, 9.089, 5.186], [8.996, 9.71, 14.048], [3.081, 5.099, 11.972], [6.171, 10.5, 5.752], [0.667, 1.459, 7.642], [9.372, 7.252, 8.852], [3.065, 7.909, 16.259], [5.4, 7.803, 12.383], [5.818, 1.536, 5.291], [7.659, 10.104, 5.177], [1.819, 3.884, 7.893], [4.148, 8.184, 5.841], [5.887, 1.155, 8.492], [1.2, 8.951, 5.901], [4.926, 4.071, 5.738], [9.696, 1.158, 8.233], [5.078, 9.391, 5.251], [9.936, 1.619, 13.982], [9.213, 4.455, 10.709], [1.77, 10.483, 5.912], [5.759, 2.565, 7.701], [4.761, 2.9, 14.779], [4.21, 2.517, 23.399], [0.209, 9.521, 21.811], [6.594, 4.194, 20.186], [8.933, 6.034, 17.806], [5.244, 9.535, 19.732], [6.876, 7.767, 22.296], [1.301, 2.492, 18.071], [4.212, 6.016, 23.398], [3.066, 0.768, 23.821], [5.963, 7.651, 16.591], [5.509, 7.766, 23.768], [7.36, 4.201, 16.41], [0.212, 6.019, 21.81], [5.46, 9.52, 21.812], [3.852, 2.69, 18.09], [0.257, 4.267, 23.765], [7.986, 2.517, 22.007], [7.988, 6.017, 22.005], [2.536, 4.273, 18.415], [3.946, 9.561, 18.14], [1.399, 9.538, 18.175], [2.677, 4.315, 16.209], [5.072, 6.006, 19.762], [3.991, 4.283, 20.01], [4.067, 0.803, 19.843], [8.316, 4.267, 23.818], [10.355, 6.2, 19.588], [5.457, 2.518, 21.812], [3.068, 7.768, 23.82], [9.046, 2.573, 17.912], [1.24, 6.083, 18.161], [0.206, 2.516, 21.808], [9.461, 2.516, 23.395], [3.065, 4.268, 23.823], [0.593, 6.95, 15.267], [5.507, 4.266, 23.768], [9.464, 9.516, 23.399], [1.343, 0.839, 20.119], [9.461, 6.016, 23.396], [0.26, 0.768, 23.768], [7.796, 4.229, 18.435], [1.625, 4.267, 22.295], [2.738, 9.518, 22.008], [2.673, 0.844, 18.26], [5.46, 6.017, 21.811], [6.55, 7.749, 20.022], [9.31, 8.023, 19.303], [1.331, 4.192, 20.098], [8.318, 0.769, 23.823], [4.212, 9.518, 23.397], [6.875, 0.767, 22.297], [6.404, 5.781, 18.266], [0.146, 9.513, 19.72], [7.354, 7.63, 18.009], [6.607, 0.765, 20.177], [2.735, 2.518, 22.01], [2.739, 6.016, 22.008], [5.125, 2.563, 19.749], [5.508, 0.769, 23.77], [1.624, 0.767, 22.293], [2.64, 7.75, 18.232], [4.007, 7.768, 19.824], [7.987, 9.518, 22.015], [1.626, 7.767, 22.294], [6.678, 9.641, 18.191], [8.318, 7.764, 23.822], [0.259, 7.769, 23.767], [6.874, 4.267, 22.294], [9.366, 4.362, 19.757], [7.739, 0.891, 18.412], [0.0, 2.539, 19.599], [3.059, 0.765, 16.23], [5.173, 4.586, 16.358], [0.016, 4.57, 9.753], [1.287, 7.752, 20.154], [2.564, 6.158, 14.861], [9.355, 0.627, 19.545], [8.16, 0.474, 16.334], [4.642, 4.661, 11.986], [8.183, 6.235, 14.054], [6.27, 7.294, 14.218], [4.59, 9.44, 16.134], [9.446, 6.359, 15.786], [7.468, 3.631, 13.65], [8.486, 8.28, 16.203], [4.769, 5.901, 14.779], [2.674, 2.568, 14.945], [3.813, 5.885, 18.06], [8.631, 2.586, 15.534], [5.374, 3.061, 12.808], [2.394, 4.463, 13.308], [6.504, 2.489, 18.24]]}, "structure_after_r2SCAN": {"cell_angstrom": [10.5, 10.5, 29.0], "elements": "Si O Si O O Si Si O Si O O O O Si O Si O O O O Si O Si O O Si Si Si O O O O Si O O Si O O O Si O O O Si O Si O O O O O O O Si Si O O O O O O O Si Si Si O Si O O Si O O O Hf O O O Hf Hf O Hf O O O O O O O O O O Hf O O O Hf O O O Hf O O O O O Hf O O O Hf O Hf O Hf Hf O Hf O O O O O Hf Hf O Hf Hf O O O Hf O Hf Hf O O Hf O O O Hf O Hf Hf O Sm O O Sm O O O O Sm Sm Zr O O O Sm O Sm Zr O O", "tags": "000011000110111111111010000111101010110101001101010011001110000000001100122111212212122122211111112122112221221221221211122211112212211221222111111111111111111111111", "positions_angstrom": [[4.75, 7.036, 8.524], [2.42, 5.132, 5.778], [0.911, 1.338, 6.043], [9.968, 1.146, 5.274], [8.536, 0.737, 11.967], [8.018, 6.359, 8.883], [4.015, 5.354, 6.156], [6.361, 6.863, 8.734], [9.177, 10.267, 5.707], [0.429, 10.255, 12.032], [6.336, 1.916, 11.664], [8.077, 5.046, 7.876], [9.704, 4.8, 12.196], [3.597, 0.639, 10.785], [8.072, 5.592, 10.351], [0.773, 10.427, 10.451], [2.577, 4.51, 10.34], [2.905, 6.752, 12.013], [4.616, 0.842, 9.498], [4.082, 7.417, 9.915], [1.486, 4.774, 9.208], [4.184, 5.686, 7.764], [3.963, 7.98, 11.425], [8.884, 2.545, 7.989], [4.571, 6.675, 5.368], [6.017, 2.934, 6.131], [1.333, 4.062, 6.372], [7.721, 1.658, 10.906], [1.121, 8.948, 9.796], [2.068, 0.851, 10.228], [3.529, 9.561, 11.322], [9.097, 10.41, 7.347], [9.755, 0.412, 12.977], [2.568, 8.235, 5.387], [3.75, 1.699, 12.023], [8.727, 3.839, 7.015], [9.709, 4.521, 14.819], [7.235, 1.066, 9.461], [7.56, 3.459, 5.926], [8.741, 4.831, 13.488], [10.188, 4.301, 6.378], [8.579, 2.996, 10.654], [1.618, 2.688, 5.537], [0.97, 7.788, 8.74], [1.644, 6.389, 8.938], [7.957, 9.656, 15.14], [4.386, 8.223, 7.464], [6.496, 9.544, 14.486], [6.209, 0.022, 7.382], [9.989, 0.611, 9.726], [0.701, 8.116, 7.205], [10.209, 9.089, 5.186], [9.152, 9.838, 14.051], [3.181, 5.098, 11.71], [6.171, 10.5, 5.752], [0.667, 1.459, 7.642], [9.387, 7.26, 8.83], [2.892, 8.031, 15.753], [5.195, 7.932, 12.397], [5.818, 1.536, 5.291], [7.659, 10.104, 5.177], [1.819, 3.884, 7.893], [4.148, 8.184, 5.841], [5.887, 1.155, 8.492], [1.2, 8.951, 5.901], [4.926, 4.071, 5.738], [9.696, 1.158, 8.233], [5.078, 9.391, 5.251], [10.32, 1.674, 13.838], [9.192, 4.477, 10.685], [1.77, 10.483, 5.912], [5.759, 2.565, 7.701], [4.574, 2.578, 14.498], [3.653, 2.564, 22.975], [-0.347, 9.568, 21.387], [6.047, 4.22, 19.789], [8.398, 6.062, 17.603], [4.726, 9.595, 19.294], [6.319, 7.814, 21.872], [0.76, 2.516, 17.641], [3.655, 6.063, 22.974], [2.51, 0.815, 23.397], [5.63, 7.774, 16.237], [4.952, 7.813, 23.345], [7.095, 4.159, 16.099], [-0.345, 6.066, 21.387], [4.903, 9.567, 21.388], [3.342, 2.714, 17.67], [-0.3, 4.314, 23.342], [7.429, 2.564, 21.584], [7.431, 6.065, 21.582], [2.009, 4.292, 17.901], [3.492, 9.651, 17.651], [0.911, 9.574, 17.707], [2.242, 4.194, 15.761], [4.505, 6.064, 19.314], [3.46, 4.328, 19.519], [3.536, 0.836, 19.406], [7.759, 4.315, 23.395], [9.868, 6.212, 19.19], [4.9, 2.566, 21.388], [2.511, 7.815, 23.396], [8.554, 2.615, 17.702], [0.542, 6.155, 17.51], [-0.35, 2.563, 21.384], [8.904, 2.563, 22.971], [2.508, 4.315, 23.4], [0.466, 7.222, 14.884], [4.95, 4.313, 23.344], [8.907, 9.564, 22.975], [0.836, 0.874, 19.7], [8.904, 6.063, 22.972], [-0.297, 0.816, 23.344], [7.326, 4.306, 18.132], [1.068, 4.315, 21.871], [2.181, 9.565, 21.585], [2.17, 0.877, 17.776], [4.903, 6.064, 21.387], [6.025, 7.795, 19.631], [8.806, 8.104, 18.93], [0.809, 4.328, 19.608], [7.761, 0.816, 23.399], [3.655, 9.565, 22.974], [6.318, 0.815, 21.873], [5.862, 5.805, 17.866], [-0.327, 9.531, 19.296], [6.93, 7.653, 17.703], [6.067, 0.837, 19.782], [2.178, 2.565, 21.586], [2.182, 6.064, 21.585], [4.597, 2.592, 19.337], [4.951, 0.816, 23.346], [1.067, 0.814, 21.87], [2.248, 7.904, 17.649], [3.502, 7.863, 19.324], [7.43, 9.565, 21.591], [1.07, 7.814, 21.87], [6.196, 9.716, 17.805], [7.761, 7.812, 23.398], [-0.298, 7.816, 23.343], [6.317, 4.314, 21.87], [8.856, 4.389, 19.478], [7.26, 0.935, 18.09], [-0.495, 2.564, 19.224], [2.577, 0.812, 15.811], [4.797, 4.129, 16.096], [-0.01, 4.487, 9.714], [0.779, 7.76, 19.719], [2.397, 6.131, 14.502], [8.855, 0.635, 19.219], [7.972, 0.466, 16.149], [4.762, 4.758, 11.696], [8.289, 6.33, 13.924], [6.196, 7.115, 14.12], [4.392, 9.668, 15.607], [9.523, 6.49, 15.724], [7.525, 3.751, 13.44], [8.288, 8.272, 16.008], [4.625, 5.621, 14.525], [2.13, 2.434, 14.271], [3.176, 5.977, 17.63], [8.527, 2.615, 15.334], [5.246, 3.107, 12.707], [2.462, 4.35, 12.951], [5.974, 2.522, 17.809]]}, "notes_on_the_results": {"known_limit": "Where our DFT code holds a lanthanide's 4f shell in the core, it uses pslibrary's PAW files with an added f projector. That projector was set by agreement with VASP, so a repeat in VASP isn't wholly independent. "}, "run_times": ["melt and quench of 2 cells with the learned potential PET-MAD, 64 runs (165 atoms): 2,221 to 6,675 s each on 4 vCPUs (AMD EPYC, Intel Xeon).", "r²SCAN relaxation in our DFT code, 128 runs (165 atoms): 161 to 1,222 s each on 16 vCPUs (AMD EPYC, Intel Xeon).", "HSE06 single point in our DFT code, 4 runs (165 atoms): 526 to 1,057 s each on 16 vCPUs (AMD EPYC, Intel Xeon)."]}